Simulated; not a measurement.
{"formula": "NpCuPO", "space_group": "P4/nmm", "property": "orbital make-up of the electronic states", "method": {"name": "r²SCAN, with Löwdin's projections of the states", "program": "our DFT code", "known_error": "In our tests on 61 crystals, our DFT code and VASP agreed within 0.05 eV on a centre and 1 point on a share nine times in ten, but another choice of orbitals often changes a share by 10 to 60% of itself, and typically moves a centre by 0.1 eV, or by 0.3 for an early metal's d and 0.7 for a metal's p."}, "notes": ["Our DFT code projects the states on free atoms' orbitals, made orthogonal by Löwdin's method, and our own script averages over energy, so counts and shares are approximate.", "A shell's centre is the mean energy of the middle 80% of its filled states, over all its element's atoms, and its marks are the means around their 10% and 90% points. Its count includes its share of the bonds, so a formally empty shell has one too.", "What a shell has below the lowest energy that is counted, as in the 2s bands of N, O and F, is left out, so its count can be short.", "Energies are from the Fermi level, and states are counted down to −12 eV. A shell may have gaps between its marks, so its centre is a mean and needn't be a level. Weight in a distant band can pull a mark far out, and the centre too.", "In reality the 5f states of Np are much changed by spin–orbit coupling and by correlation, which are left out, so their figures are only a rough guide.", "Densities of states are of both spins, and are converged to about 5%, except beside narrow peaks and in dips. Those at the Fermi level are averaged over about 0.1 eV, so beside a steep edge they take in its tail.", "The rest of the states lies in shells that aren't named, such as most elements' outer s, or in no orbital, as between the atoms. Most metals' empty p shells aren't projected on, so their neighbours' counts and shares take in part of that weight.", "The d shell of Np is wide enough to take in part of the neighbours' states, so its weight in the filled states and at the Fermi level can be too high.", "The remaining notes are on the crystal's structure and ground state.", "A partly filled 5f shell has several states in r²SCAN, and a calculation can end in one that is up to 0.1 eV per atom above the lowest, with another gap and another ranking of the magnetic orders. In our tests, r²SCAN's volumes for metals with moments on uranium, plutonium or americium ran from 6% too small to 15% too large.", "The ground state's moments on neptunium are the spins alone, without the orbital moments that spin–orbit coupling brings. The real moments on neptunium, and their order, may be quite different, and in many such metals they vanish.", "DFT can miss strong correlation in the 5f bands of neptunium, so the real states at the Fermi level may be quite different.", "r²SCAN can give a metal moments that are too large, or that the real one lacks, and can choose the wrong order."], "caution": "The crystal's structure or ground state is in some doubt; see the notes after the results.", "values": {"filled_shells": {"Np 6d": {"electrons_per_atom": 1.8, "centre_eV": -4.8, "lower_mark_eV": -9.0, "upper_mark_eV": -1.1}, "Np 5f": {"electrons_per_atom": 4.0, "centre_eV": -1.32, "lower_mark_eV": -4.0, "upper_mark_eV": -0.6}, "Cu 3d": {"electrons_per_atom": 9.7, "centre_eV": -3.35, "lower_mark_eV": -4.7, "upper_mark_eV": -1.7}, "P 3p": {"electrons_per_atom": 3.9, "centre_eV": -3.44, "lower_mark_eV": -6.0, "upper_mark_eV": -0.8}, "O 2p": {"electrons_per_atom": 4.6, "centre_eV": -5.2, "lower_mark_eV": -6.4, "upper_mark_eV": -3.5}}, "states_at_the_fermi_level_per_eV_per_atom": 0.066, "mean_states_per_eV_per_atom_in_ranges_from_the_fermi_level": {"−1.5 to 0 eV": 0.89, "−0.3 to 0 eV": 0.16, "0 to 0.3 eV": 0.12, "0 to 1.5 eV": 0.75}, "shares_at_the_fermi_level_percent": {"Np 5f": 79, "P 3p": 11, "Cu 3d": 5, "Np 6d": 2, "O 2p": 1, "the rest": 1}, "states_at_the_fermi_level_per_eV_per_atom_of_its_element": {"Np 6d": 0.006, "Np 5f": 0.21, "Cu 3d": 0.014, "P 3p": 0.029, "O 2p": 0.003}}, "structure": {"origin_choice": 2, "cell": {"a": 3.797, "c": 8.231}, "sites": [["Np", "2c", 0.25, 0.25, 0.3397], ["Cu", "2a", 0.75, 0.25, 0], ["P", "2c", 0.25, 0.25, 0.8283], ["O", "2b", 0.75, 0.25, 0.5]], "relaxed_in": "r²SCAN", "starting_structure": "a measured one from the Crystallography Open Database"}, "ground_state": {"method": "r²SCAN", "program": "our DFT code", "energy_above_hull_meV_per_atom": 0, "magnetic_order": "antiferromagnetic"}, "notes_on_the_results": {"notes": ["Within 1.5 eV of the Fermi level the density of states, per eV and atom and averaged over about 0.1 eV, is highest (1.99) at −1.20 eV. It stays above half of that from −1.38 to −0.93 eV. Within 1.5 eV of the Fermi level it is lowest (0.058) at +0.05 eV.", "The remaining notes are on the crystal's structure and ground state.", "A distortion to a lower symmetry strains the crystal by up to 0.4% and shifts atoms by up to 0.02 Å, which is averaged out in the structure that is given.", "The ground state's bands, in r²SCAN, touch or overlap only slightly, and that functional can close a real gap."]}, "run_times": {"this_property": ["Our DFT code, r²SCAN single point with density of states (16 atoms, 225 k-points, 1,224-point k-mesh for the density of states, spin-polarised): 3.1 min on 16 vCPUs (AMD EPYC)."]}}